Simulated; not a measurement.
{"material": "amorphous In₈₃Hf₁₇ oxide", "family": "amorphous oxide semiconductors", "design": {"base": "In", "second": "Hf", "second_percent": 17, "third": null, "third_percent": 0, "fourth": null, "fourth_percent": 0}, "nominal_atomic_percent": {"Hf": 6.58, "In": 32.11, "O": 61.32}, "method": "One cell of this glass, which learned potentials quenched from the melt and DFT then relaxed. One cell's values scatter about the glass's. Springs kept the hot anions from pairing. So fast a quench leaves more disorder than a real glass has, and the composition may really crystallise or unmix. VASP then calculated the cells in r²SCAN+rVV10 at one k-point, without spin. A cell counts as relaxed if no force is over 0.15 eV/Å. A learned potential proposes how the ions follow a strain or a field, and directions in which it slides are pinned. That can leave one cell's modulus a fifth too high. The moduli are Voigt's averages, an upper bound. Neighbours are counted within 1.32 times the cation's usual distance to its three nearest anions, and their means are over the cations. The mean bond length averages each kind of bond's median. The formation energy is from the elements' crystals and molecules, whose runs had their own cutoff and k-meshes, with no correction. The electrons' responses are plain r²SCAN's. ε∞ is from our DFT code, by perturbation theory on a 3×3×3 mesh, with the cells as VASP had relaxed them. The ions' part of κ is VASP's, with Born charges from a finite field at one k-point. The spectrum is VASP's, of independent electrons on a 3×3×3 mesh, with the empty bands raised by HSE06's shift. Tauc's line is fitted where α is 30,000 to 200,000 per cm, and no gap is given where it ends well below the cells' lowest transitions. The index is at 633 nm, from our DFT code's ε∞, with that spectrum's dispersion.", "check_against_measurements": {"summary": "Against measurements on dense films and bulk glasses of oxides and oxynitrides, this method's mean error, and its root-mean-square error in a change, were: density 1% low and 5% (45 cases); Young's modulus 18% low and 21% (29 cases); index 1% high and 3% (34 cases); dielectric constant κ 3% low and 37% (76 cases); Tauc gap 13% low and 23% (31 cases, and 1 with no value). Over amorphous materials of all sorts, they were 1% high and 2% for 50 bond lengths, and 1% high and 13% for 53 coordination numbers. No formation energy or thermal conductivity was compared. Those cases had ε∞ from VASP's finite field at one k-point, so the index and κ with our DFT code's ε∞ haven't been compared with measurements.", "properties": {"density": {"bar": "met", "least_change_taken_as_resolved": "12%"}, "Young's modulus": {"bar": "missed, with an error in a change of 21% (23% among films), against a bar of 11% and 64% for predicting no change", "least_change_taken_as_resolved": "26%"}, "refractive index": {"bar": "missed, with an error in a change of 4.1% among films, against a bar of 3.5% and 19% for predicting no change", "least_change_taken_as_resolved": "7%"}, "dielectric constant κ": {"bar": "missed, with an error in a change of 37% (45% among films), against a bar of 15% and 90% for predicting no change", "least_change_taken_as_resolved": "57%"}, "mean bond length": {"bar": "missed, with an error in a change of 2.7% among films, against a bar of 2% and 22% for predicting no change", "least_change_taken_as_resolved": "4%"}, "mean coordination number": {"bar": "missed, with an error in a change of 13% (15% among films), against a bar of 10% and 69% for predicting no change", "least_change_taken_as_resolved": "17%"}}}, "atoms_in_the_cell": {"Hf": 7, "In": 32, "O": 62}, "density_g_per_cm3": 7.39, "youngs_modulus_gpa": 125.14, "mean_coordination": 5.846, "mean_bond_length_angstrom": 2.158, "formation_energy_ev_per_atom": -2.191, "static_dielectric_constant": 17.534, "refractive_index": 2.145, "bulk_modulus_gpa": 128.309, "shear_modulus_gpa": 46.783, "electronic_dielectric_constant": 4.394, "hse06_gap_between_levels_at_gamma_ev": 2.779, "failures": [], "structure_from_the_learned_potential": {"cubic_cell_side_angstrom": 11.014, "positions_angstrom": {"Hf": [[10.578, 10.489, 9.189], [6.438, 5.154, 4.949], [3.126, 9.594, 4.055], [5.833, 8.24, 6.895], [3.073, 3.138, 5.654], [5.626, 4.149, 0.622], [2.3, 8.115, 8.814]], "In": [[7.854, 1.449, 9.951], [1.483, 5.302, 8.222], [7.522, 4.359, 8.513], [8.713, 10.221, 6.56], [8.36, 1.988, 4.162], [10.052, 4.08, 10.425], [2.143, 2.068, 10.435], [2.296, 5.569, 0.321], [8.929, 8.182, 3.775], [4.956, 6.871, 9.874], [3.473, 1.394, 2.389], [3.486, 6.772, 5.5], [9.677, 4.924, 5.61], [0.016, 0.223, 1.593], [6.334, 10.342, 4.084], [5.828, 0.96, 6.987], [7.317, 9.241, 9.612], [4.458, 3.332, 8.766], [0.495, 3.212, 2.682], [9.507, 7.209, 8.655], [10.603, 8.121, 0.656], [0.722, 6.426, 3.308], [8.628, 5.125, 2.45], [0.503, 8.511, 5.938], [10.581, 2.462, 7.518], [3.697, 4.578, 3.181], [8.001, 10.431, 1.396], [2.555, 9.33, 1.069], [4.625, 10.69, 10.022], [2.292, 0.507, 7.394], [0.189, 0.637, 5.057], [5.671, 7.349, 1.999]], "O": [[6.824, 5.531, 1.471], [4.271, 7.945, 8.131], [6.324, 2.469, 8.3], [1.831, 4.875, 2.202], [4.92, 3.745, 5.092], [2.481, 5.041, 4.928], [3.724, 3.492, 10.692], [3.956, 1.394, 6.352], [9.447, 0.479, 0.043], [7.229, 9.057, 5.567], [4.94, 6.168, 3.718], [4.444, 0.135, 3.796], [1.949, 7.843, 4.301], [9.838, 3.766, 1.371], [0.618, 1.334, 9.157], [0.689, 9.93, 10.98], [10.43, 0.373, 7.094], [5.738, 4.949, 9.476], [7.583, 3.826, 3.81], [4.349, 5.957, 0.836], [10.357, 6.993, 5.064], [9.084, 2.886, 8.976], [2.402, 2.593, 3.76], [6.175, 8.097, 10.959], [8.826, 5.575, 9.661], [4.73, 3.128, 2.126], [1.8, 10.512, 2.733], [7.321, 0.691, 5.618], [7.387, 7.758, 8.141], [7.775, 4.909, 6.541], [3.556, 1.231, 8.985], [7.029, 2.999, 10.977], [5.438, 6.364, 6.324], [7.41, 0.685, 2.883], [9.78, 9.549, 2.086], [1.335, 2.053, 6.292], [10.54, 4.688, 3.76], [7.809, 6.403, 4.081], [2.981, 3.994, 7.523], [10.751, 4.636, 7.416], [9.885, 6.866, 2.185], [9.337, 8.769, 10.161], [4.033, 8.699, 2.454], [9.993, 9.786, 4.883], [10.131, 8.854, 7.574], [3.493, 8.913, 10.297], [10.405, 1.422, 3.304], [1.47, 9.874, 8.368], [1.086, 4.173, 10.11], [1.917, 7.173, 6.991], [9.646, 2.686, 5.646], [5.719, 10.204, 8.135], [8.467, 10.824, 8.638], [4.424, 8.813, 5.432], [6.616, 10.898, 10.812], [0.537, 7.116, 9.408], [1.777, 10.305, 5.604], [1.475, 7.418, 1.255], [1.313, 1.888, 1.282], [7.091, 8.885, 2.675], [3.455, 0.37, 0.589], [2.964, 6.197, 9.494]]}}, "structure_relaxed_by_dft": {"cubic_cell_side_angstrom": 10.995, "positions_angstrom": {"Hf": [[10.553, 10.48, 9.174], [6.425, 5.142, 4.939], [3.122, 9.584, 4.055], [5.83, 8.238, 6.884], [3.064, 3.134, 5.638], [5.622, 4.142, 0.623], [2.285, 8.096, 8.817]], "In": [[7.833, 1.452, 9.922], [1.475, 5.286, 8.207], [7.508, 4.356, 8.503], [8.702, 10.211, 6.539], [8.35, 1.978, 4.144], [10.029, 4.069, 10.409], [2.132, 2.075, 10.421], [2.291, 5.555, 0.321], [8.906, 8.171, 3.774], [4.949, 6.865, 9.85], [3.463, 1.395, 2.377], [3.482, 6.759, 5.517], [9.648, 4.933, 5.593], [0.011, 0.214, 1.591], [6.311, 10.324, 4.074], [5.814, 0.962, 6.967], [7.306, 9.227, 9.589], [4.448, 3.326, 8.757], [0.493, 3.203, 2.684], [9.49, 7.185, 8.635], [10.58, 8.086, 0.642], [0.73, 6.414, 3.305], [8.617, 5.112, 2.438], [0.504, 8.502, 5.938], [10.554, 2.469, 7.493], [3.697, 4.583, 3.161], [7.984, 10.399, 1.381], [2.545, 9.309, 1.071], [4.613, 10.663, 10.006], [2.284, 0.511, 7.396], [0.209, 0.629, 5.035], [5.664, 7.343, 2.0]], "O": [[6.813, 5.54, 1.467], [4.242, 7.933, 8.09], [6.318, 2.456, 8.296], [1.825, 4.854, 2.194], [4.917, 3.731, 5.083], [2.474, 5.035, 4.913], [3.717, 3.495, 10.687], [3.94, 1.393, 6.346], [9.441, 0.469, 0.018], [7.241, 9.023, 5.542], [4.936, 6.168, 3.726], [4.431, 0.154, 3.791], [1.959, 7.83, 4.306], [9.825, 3.742, 1.372], [0.626, 1.329, 9.135], [0.691, 9.899, 10.948], [10.423, 0.371, 7.09], [5.724, 4.94, 9.465], [7.567, 3.816, 3.799], [4.343, 5.942, 0.847], [10.345, 6.987, 5.057], [9.069, 2.884, 8.95], [2.392, 2.579, 3.755], [6.166, 8.096, 10.939], [8.806, 5.569, 9.663], [4.73, 3.113, 2.123], [1.775, 10.49, 2.745], [7.308, 0.688, 5.604], [7.378, 7.727, 8.129], [7.75, 4.912, 6.537], [3.559, 1.235, 8.983], [7.056, 3.02, 10.957], [5.439, 6.356, 6.322], [7.398, 0.676, 2.864], [9.761, 9.52, 2.076], [1.327, 2.062, 6.279], [10.529, 4.683, 3.757], [7.806, 6.388, 4.079], [2.977, 3.994, 7.506], [10.708, 4.659, 7.407], [9.869, 6.845, 2.175], [9.312, 8.76, 10.138], [4.033, 8.693, 2.448], [9.989, 9.776, 4.868], [10.112, 8.836, 7.564], [3.5, 8.874, 10.283], [10.379, 1.418, 3.297], [1.462, 9.847, 8.345], [1.082, 4.15, 10.084], [1.901, 7.156, 6.993], [9.605, 2.705, 5.64], [5.702, 10.174, 8.11], [8.445, 10.808, 8.613], [4.457, 8.827, 5.406], [6.596, 10.894, 10.79], [0.524, 7.1, 9.437], [1.794, 10.288, 5.603], [1.476, 7.399, 1.275], [1.314, 1.877, 1.286], [7.075, 8.874, 2.666], [3.45, 0.346, 0.595], [2.958, 6.176, 9.473]]}}, "run_times": ["r²SCAN response to a field in our DFT code, 4 runs (98 to 101 atoms): 32 to 40 s each on one H100."]}